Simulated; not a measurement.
{"formula": "Zn5Ge", "space_group": "Cmmm", "property": "relaxed structure and formation energy", "method": {"name": "r²SCAN", "program": "dft", "known_error": "On alloys and other crystals with few anions or none in our tests, it missed measured formation enthalpies by 0.05 eV per atom and volumes by 1.5% on average. Its competing phases and elements may have used any of our builds. Put on one zero, their energies agreed within 0.13 meV per atom in nine of ten, but about one magnetic run in fifty ended in another state."}, "notes": ["A learned potential took the relaxation's first steps, and DFT finished it. No distortion of lower symmetry was looked for, except any that an order of spins or orbitals brings, so the crystal may be unstable against one.", "The hull is built from a list of measured and predicted phases of these elements, in the same method. Most of those were relaxed by a learned potential and then loosely by DFT, which in a few left the potential's cell as it was.", "The states at the Fermi level are averaged over about 0.1 eV.", "A label such as Zn1 counts that element's sites, in the structure's order.", "The formation energy is relative to hcp Zn and diamond Ge.", "Our list of phases has no other structure of this formula, so none was compared."], "structure": {"cell": {"a": 3.918, "b": 11.859, "c": 3.916}, "sites": [["Zn", "2a", 0, 0, 0], ["Zn", "4i", 0, 0.3285, 0], ["Zn", "4j", 0, 0.1714, 0.5], ["Ge", "2c", 0.5, 0, 0.5]], "relaxed_in": "r²SCAN", "before_relaxation": {"source": "a calculated one from the Alexandria database", "space_group": "Cmmm", "cell": {"a": 4.003, "b": 12.093, "c": 3.946}, "sites": [["Zn", "2a", 0, 0, 0], ["Zn", "4i", 0, 0.3292, 0], ["Zn", "4j", 0, 0.1708, 0.5], ["Ge", "2c", 0.5, 0, 0.5]]}}, "values": {"formation_energy_eV_per_atom": 0.13, "energy_above_hull_meV_per_atom": 130, "cohesive_energy_eV_per_atom": 1.74, "band_gap_eV": 0.0, "states_at_fermi_level_per_eV_per_atom": 0.28, "unenhanced_sommerfeld_coefficient_mJ_per_K2_per_mol_of_atoms": 0.67, "density_g_per_cm3": 7.29, "volume_Å3_per_atom": 15.16, "magnetic_order": "none", "dimensions_of_bonding": 3, "is_polar": false, "nearest_neighbours_Å": {"Zn–Zn": 2.7, "Zn–Ge": 2.77}, "neighbours": {"Zn1": "4 Ge at 2.77 Å and 8 Zn at 2.82 Å [cuboctahedron]", "Zn2": "10 Zn (4 at 2.70, 4 at 2.77 and 2 at 2.82 Å) and 2 Ge at 2.82 Å [cuboctahedron]", "Zn3": "10 Zn (4 at 2.70, 4 at 2.77 and 2 at 2.82 Å) and 2 Ge at 2.82 Å [cuboctahedron]", "Ge": "12 Zn (4 at 2.77 and 8 at 2.82 Å) [cuboctahedron]"}, "shortest_distances_of_other_pairs_Å": {"Ge–Ge": 3.92}, "lowest_mixture_of_other_formulas": [{"formula": "Zn", "share_of_atoms": 0.833}, {"formula": "Ge", "share_of_atoms": 0.167}], "energy_above_that_mixture_meV_per_atom": 130}, "notes_on_the_results": {"notes": ["No lower state came from starting with parallel spins."]}, "run_times": {"relaxation_and_ground_state": ["The learned potential PET-MAD, first guess at the structure, which DFT may not use (6 atoms): 10 s on 4 vCPUs (AMD EPYC).", "r²SCAN single point, 5 runs (6 atoms): from 4 s (324 k-points, light settings) to 8 s (972 k-points) on 4 vCPUs, summing to 32 s.", "r²SCAN relaxation (6 atoms, 400 k-points, 5 steps): 9 s on 4 vCPUs (AMD EPYC).", "r²SCAN relaxation (6 atoms, 972 k-points, 4 steps): 11 s on 16 vCPUs (AMD EPYC).", "r²SCAN single point with band energies (6 atoms, 480 k-points, bands at 375 k-points): 13 s on 16 vCPUs (AMD EPYC).", "Together these used 9.8 vCPU-minutes."]}}